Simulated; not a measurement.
{"formula": "SrNiCr2O8", "space_group": "R-3", "property": "orbital make-up of the electronic states", "method": {"name": "r²SCAN+U (U = 2.4 eV on Ni and 1 eV on Cr), with Löwdin's projections of the states", "program": "our DFT code", "known_error": "In our tests on eleven compounds of Cr to Ni, VASP's U, which acts on other orbitals than our DFT code's, gave the d states 1 to 9 points more of the valence edge, in one made the lowest empty state another band's, and moved the d states' centre up by up to 0.4 eV and the anion's p down by up to 0.6 in the five where those were compared, while another choice of orbitals often changes a share by 10 to 60% of itself."}, "notes": ["Our DFT code projects the states on free atoms' orbitals, made orthogonal by Löwdin's method, and our own script averages over energy, so counts and shares are approximate.", "A shell's centre is the mean energy of the middle 80% of its filled states, over all its element's atoms, and its marks are the means around their 10% and 90% points. Its count includes its share of the bonds, so a formally empty shell has one too.", "What a shell has below the lowest energy that is counted, as in the 2s bands of N, O and F, is left out, so its count can be short.", "Energies are from the valence-band top, and states are counted down to −12 eV. A shell may have gaps between its marks, so its centre is a mean and needn't be a level. Weight in a distant band can pull a mark far out, and the centre too.", "The U lowers the filled states of the shell that it acts on and raises the empty ones, so these figures depend on its size.", "The shares of the highest filled and the lowest empty state are means over any states that are degenerate with them. Those within 0.3 eV can differ, since a flatter band nearby can outweigh that state.", "The rest of the states lies in shells that aren't named, such as most elements' outer s, or in no orbital, as between the atoms. Most metals' empty p shells aren't projected on, so their neighbours' counts and shares take in part of that weight.", "The empty d shell of Sr is projected on for the shares, and not for the counts.", "The d shell of Sr is wide enough to take in part of the neighbours' states, so its weight in the filled states can be too high.", "The remaining notes are on the crystal's structure and ground state.", "In our tests on oxides of divalent Mn or Ni, the gap in r²SCAN with a U was mostly too narrow, by up to 1.8 eV.", "r²SCAN+U can choose the wrong magnetic order, or give one to a crystal that really has none."], "caution": "The crystal's structure or ground state is in some doubt; see the notes after the results.", "values": {"filled_shells": {"Ni 3d": {"electrons_per_atom": 8.1, "centre_eV": -2.35, "lower_mark_eV": -5.0, "upper_mark_eV": -0.6}, "Cr 3d": {"electrons_per_atom": 3.9, "centre_eV": -4.0, "lower_mark_eV": -5.1, "upper_mark_eV": -2.3}, "O 2p": {"electrons_per_atom": 4.8, "centre_eV": -2.55, "lower_mark_eV": -4.7, "upper_mark_eV": -0.7}}, "shares_within_0.3_eV_of_the_valence_band_top_percent": {"O 2p": 76, "Ni 3d": 19, "Cr 3d": 2, "the rest": 2}, "shares_within_0.3_eV_of_the_conduction_band_bottom_percent": {"Cr 3d": 54, "O 2p": 35, "Ni 3d": 4, "Sr 4d": 1, "the rest": 5}, "shares_of_the_highest_filled_state_percent": {"O 2p": 78, "Ni 3d": 19, "Cr 3d": 1, "Sr 4d": 1, "the rest": 2}, "shares_of_the_lowest_empty_state_percent": {"Cr 3d": 54, "O 2p": 31, "Ni 3d": 9, "Sr 4d": 1, "the rest": 5}, "other_spins_edge_below_the_valence_band_top_eV": 0.39, "other_spins_edge_above_the_conduction_band_bottom_eV": 0.02, "top_and_bottom_have_opposite_spins": true}, "structure": {"cell": {"a": 4.917, "c": 21.141}, "sites": [["Sr", "3a", 0, 0, 0], ["Ni", "3b", 0, 0, 0.5], ["Cr", "6c", 0, 0, 0.2458], ["O", "6c", 0, 0, 0.3233], ["O", "18f", 0.0095, 0.3504, 0.8903]], "relaxed_in": "r²SCAN+U (U = 2.4 eV on Ni and 1 eV on Cr)", "starting_structure": "a calculated one from the Alexandria database"}, "ground_state": {"method": "r²SCAN+U", "program": "our DFT code", "energy_above_hull_meV_per_atom": 57, "magnetic_order": "ferromagnetic", "kind_of_order_is_decided_in_this_method": false}, "notes_on_the_results": {"notes": ["The remaining notes are on the crystal's structure and ground state.", "The magnetic order is undecided, since the lowest states are too close to rank with confidence."]}, "run_times": {"this_property": ["Our DFT code, r²SCAN+U single point with density of states, 2 runs (12 atoms, 6×6×6 k-mesh, 13×13×13 k-mesh for the density of states, spin-polarised): 47 to 57 s each on 16 vCPUs (AMD EPYC).", "Of these, the runs added for the analysis of the shells (methods run: r²SCAN+U) used 15 vCPU-minutes.", "Of these, the runs added for the analysis of the band edges (methods run: r²SCAN+U) used 13 vCPU-minutes.", "A calculation may also rest on runs that weren't added for it."]}}